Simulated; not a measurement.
{"material": "amorphous SiO₂/largely crystalline HfO₂ with an oxide layer of 75% Nb and 25% Ac", "family": "dipole layers between amorphous silica and largely crystalline hafnia", "design": {"dopant": "Ac", "codopant": "Nb", "share": 75}, "added_cations_1e14_per_cm2": {"Ac": 1.81, "Nb": 5.44}, "method": "Learned potentials made this structure. NEP89 quenched the two films, and PET-MAD relaxed them, and then, with every mass set to 25 u, melted the middle of the stack at 5000 K, held it at 3200 K for 4.5 ps, cooled it to 1400 K in 9 ps and then to 100 K, and relaxed it. r²SCAN at 500 eV (PAW, Γ point, dipole correction) then relaxed it for up to 12 steps, towards 0.12 eV/Å. Atoms tagged 0 stayed where the potentials put them, and those tagged 2 moved as one body. The undoped stacks' and crystalline oxides' values were calculated beforehand in the DFT code, with the same PAW files. A threshold shift is the vacuum step of a blank, which is the same stack with a layer of HfO₂, less this stack's.", "check_against_measurements": "This method missed its check: for six elements, differences between mean shifts were 0.32 V off, where 0.25 was allowed and predicting no change gives 0.44. That supports a large change's direction, and not its size. The other quantities are unchecked. No measured shift was compared for Ac. No measured shift was compared for Nb.", "limits": "There is no silicon channel, gate metal or fixed charge, and the layer was put at the interface by hand. The potentials have no explicit long-range electrostatics. PET-MAD's energies favour large dipoles more than r²SCAN's do, so it probably exaggerates differences between layers. The slab's free faces can set its gap. The melt's height is fixed by an assumed volume for each oxide, which the added thickness mostly repeats.", "note": "This is one small glass. Its step scatters from glass to glass by 0.6 to 1.2 V, depending on the layer, so only the mean of many is a prediction. A state's shares are as the DFT code divides it among the atoms, and another division would give other shares.", "zero_of_the_shifts": "The blank only adds HfO₂ to HfO₂, which should shift nothing, yet its vacuum step lies 0.26 ± 0.05 V from that of the stack with no layer, for an unknown cause. So the zero of these shifts is unsure by about that much, and those from the blank were mostly more negative than the measured ones. This layer's mean shift is negative from the blank and positive from the stack with no layer, so the calculation doesn't show which way it moves a threshold.", "threshold_shift_of_all_cells_V": {"mean": -0.181, "standard_error": 0.074, "cells": 128, "mean_from_the_stack_with_no_layer": 0.084}, "r2SCAN": {"vacuum_step_hafnia_less_silica_eV": -0.709, "slab_gap_eV": 2.854, "highest_filled_state_shares": {"O": 0.95, "Si": 0.0, "Hf": 0.05, "Nb": 0.0, "Ac": 0.0}, "lowest_empty_state_shares": {"O": 0.33, "Si": 0.01, "Hf": 0.03, "Nb": 0.63, "Ac": 0.0}, "threshold_shift_V": -1.149, "largest_force_left_eV_per_angstrom": 0.483, "dopants": {"Ac": {"effective_coordination_number": 7.18, "oxygen_bond_angstrom": 2.579, "share_of_its_oxygens_on_Si": 0.12, "share_of_its_oxygens_on_Hf": 0.75}, "Nb": {"effective_coordination_number": 5.01, "oxygen_bond_angstrom": 1.943, "share_of_its_oxygens_on_Si": 0.26, "share_of_its_oxygens_on_Hf": 0.63}}, "Si_O_Si_bridges": 44, "oxygens_on_one_Si": 8, "O_O_bonds": 0}, "structure_from_the_learned_potentials": {"cell_angstrom": [10.5, 10.5, 30.0], "elements": "O O Si O Si O O O O O Si Si O O O O O O O Si O O Si O O O O O Si O O O O Si O Si O Si O O Si O O O Si O O O Si O Si Si Si Si Si O O O O O O O O O Si Si Si Si O Si O Si Hf O O O Hf Hf O O O O O O Hf Hf O O O O O O O O O O O O O O O Hf Hf O O Hf Hf O O Hf Hf O O O Hf O O Hf Hf Hf O Hf O O O O O Hf O O Hf Hf O Hf O O O O Hf Hf O O Hf Hf O O O O Nb O O O Nb O O Ac O Nb O O Nb O O Ac O O Nb O O Nb", "tags": "00010011011110000011101100110101000001010110010010111111110011111000000011221221212122212111122122222211211112222122112211212112221121111212111211111111111111111111111111", "positions_angstrom": [[3.497, 2.172, 6.383], [4.709, 10.22, 8.71], [0.591, 2.062, 8.744], [7.584, 2.678, 9.627], [2.102, 1.363, 6.393], [1.678, 7.81, 5.285], [0.595, 2.158, 10.362], [3.091, 3.815, 11.872], [9.574, 1.588, 8.401], [8.536, 0.472, 10.637], [6.762, 4.058, 9.889], [0.12, 5.671, 11.916], [5.42, 3.645, 10.714], [1.025, 2.388, 5.727], [9.637, 4.157, 6.476], [4.038, 8.484, 5.937], [7.383, 0.137, 8.352], [5.687, 0.768, 6.543], [5.45, 7.549, 10.562], [4.401, 4.661, 11.474], [10.2, 6.063, 10.405], [10.448, 8.305, 9.018], [4.588, 1.013, 9.725], [7.295, 5.331, 10.797], [1.365, 6.654, 7.665], [8.922, 6.267, 8.096], [8.111, 7.703, 10.168], [2.484, 7.905, 9.93], [2.509, 8.99, 6.043], [8.572, 9.672, 12.897], [2.26, 10.498, 5.517], [3.239, 1.44, 10.539], [4.19, 7.248, 8.313], [8.236, 1.189, 9.22], [9.948, 6.637, 5.75], [6.011, 10.142, 7.684], [7.526, 5.428, 6.056], [3.982, 7.18, 9.874], [5.747, 3.474, 6.457], [3.401, 0.55, 15.977], [4.978, 2.168, 6.997], [0.432, 8.622, 13.393], [0.111, 4.062, 12.134], [4.911, 2.234, 8.64], [9.001, 5.64, 6.604], [7.067, 7.259, 12.579], [5.216, 6.1, 6.417], [1.629, 1.094, 7.941], [0.355, 2.478, 11.928], [0.963, 3.523, 8.104], [4.156, 10.001, 14.937], [9.413, 7.08, 9.401], [5.585, 0.857, 12.605], [3.11, 2.212, 11.982], [6.928, 6.929, 10.975], [3.767, 5.694, 10.422], [1.584, 6.325, 12.248], [1.686, 1.878, 12.683], [6.573, 4.87, 8.51], [2.074, 9.091, 7.595], [7.111, 1.347, 12.799], [5.546, 0.555, 10.986], [9.691, 1.622, 12.659], [4.898, 9.043, 16.015], [8.464, 0.653, 12.237], [6.244, 4.941, 6.903], [4.938, 7.596, 6.945], [1.471, 7.997, 8.591], [6.199, 8.6, 7.217], [1.042, 6.544, 6.066], [1.518, 5.007, 5.782], [0.704, 3.779, 6.502], [10.045, 5.672, 19.854], [1.982, 1.014, 18.335], [6.333, 6.476, 22.9], [9.833, 3.953, 22.71], [6.307, 0.707, 19.877], [8.083, 5.361, 23.192], [8.079, 9.24, 24.646], [3.538, 2.484, 19.708], [6.333, 3.952, 22.708], [9.642, 1.553, 18.886], [2.832, 6.476, 22.902], [6.556, 5.179, 18.799], [4.582, 5.362, 23.192], [1.081, 0.113, 23.178], [8.086, 6.801, 24.712], [1.01, 5.299, 21.081], [9.832, 1.233, 22.892], [2.806, 9.393, 14.17], [6.23, 2.62, 19.085], [0.581, 6.812, 18.381], [7.622, 9.861, 20.582], [4.58, 9.241, 24.65], [4.583, 6.8, 24.715], [1.069, 2.908, 20.097], [6.33, 9.204, 22.697], [4.581, 3.987, 24.661], [9.833, 6.478, 22.89], [4.58, 1.545, 24.707], [9.833, 9.207, 22.695], [6.333, 7.951, 24.283], [6.992, 3.894, 20.489], [4.66, 0.326, 21.055], [2.832, 9.202, 22.696], [6.205, 4.04, 17.012], [9.818, 2.128, 20.838], [8.999, 3.883, 20.034], [9.658, 7.749, 20.114], [1.081, 5.361, 23.191], [9.833, 7.949, 24.277], [1.083, 3.987, 24.663], [1.082, 1.545, 24.709], [2.46, 9.167, 19.491], [2.832, 7.95, 24.283], [2.832, 1.228, 22.891], [2.235, 3.133, 16.9], [3.647, 9.166, 17.662], [9.832, 2.694, 24.29], [6.332, 2.694, 24.288], [5.42, 2.382, 16.375], [0.533, 8.689, 18.843], [8.081, 3.987, 24.665], [4.548, 0.289, 18.544], [2.831, 3.952, 22.707], [5.566, 7.447, 20.209], [4.174, 7.218, 17.842], [4.581, 0.112, 23.176], [1.078, 6.8, 24.712], [6.332, 1.228, 22.894], [7.926, 8.97, 16.734], [3.899, 2.098, 17.581], [8.082, 1.545, 24.711], [2.776, 0.545, 20.237], [9.726, 9.572, 17.608], [1.454, 6.67, 15.008], [0.907, 0.501, 21.05], [1.081, 9.24, 24.649], [2.75, 4.08, 20.619], [8.082, 0.115, 23.177], [10.385, 1.822, 16.512], [9.462, 8.262, 15.417], [7.592, 7.907, 20.27], [2.832, 2.694, 24.286], [1.805, 8.815, 17.008], [0.281, 4.398, 18.171], [4.803, 4.822, 20.902], [7.229, 0.179, 17.977], [0.784, 2.582, 18.035], [2.936, 5.654, 19.447], [8.405, 0.3, 15.693], [7.761, 1.959, 20.996], [4.856, 6.06, 19.252], [4.036, 7.17, 14.081], [9.551, 6.352, 12.966], [0.679, 10.255, 15.438], [4.391, 1.909, 12.909], [5.746, 6.575, 14.092], [8.004, 5.868, 20.988], [8.028, 3.142, 16.889], [1.996, 7.597, 13.624], [5.224, 5.324, 12.694], [4.359, 4.351, 17.744], [2.216, 5.653, 17.074], [7.526, 7.862, 18.284], [5.247, 10.229, 13.722], [8.514, 1.41, 17.202], [5.992, 5.361, 15.446], [7.176, 7.811, 14.912], [8.826, 7.974, 13.688]]}, "structure_after_r2SCAN": {"cell_angstrom": [10.5, 10.5, 30.0], "elements": "O O Si O Si O O O O O Si Si O O O O O O O Si O O Si O O O O O Si O O O O Si O Si O Si O O Si O O O Si O O O Si O Si Si Si Si Si O O O O O O O O O Si Si Si Si O Si O Si Hf O O O Hf Hf O O O O O O Hf Hf O O O O O O O O O O O O O O O Hf Hf O O Hf Hf O O Hf Hf O O O Hf O O Hf Hf Hf O Hf O O O O O Hf O O Hf Hf O Hf O O O O Hf Hf O O Hf Hf O O O O Nb O O O Nb O O Ac O Nb O O Nb O O Ac O O Nb O O Nb", "tags": "00010011011110000011101100110101000001010110010010111111110011111000000011221221212122212111122122222211211112222122112211212112221121111212111211111111111111111111111111", "positions_angstrom": [[3.497, 2.172, 6.383], [4.709, 10.22, 8.71], [0.591, 2.062, 8.744], [7.602, 2.686, 9.609], [2.102, 1.363, 6.393], [1.678, 7.81, 5.285], [0.654, 2.058, 10.35], [3.22, 3.799, 11.997], [9.574, 1.588, 8.401], [8.563, 0.467, 10.616], [6.781, 4.061, 9.895], [0.021, 5.513, 11.809], [5.464, 3.638, 10.738], [1.025, 2.388, 5.727], [9.637, 4.157, 6.476], [4.038, 8.484, 5.937], [7.383, 0.137, 8.352], [5.687, 0.768, 6.543], [5.491, 7.556, 10.475], [4.487, 4.685, 11.537], [10.104, 5.95, 10.313], [10.448, 8.305, 9.018], [4.607, 1.021, 9.714], [7.323, 5.346, 10.769], [1.365, 6.654, 7.665], [8.922, 6.267, 8.096], [8.129, 7.725, 10.162], [2.495, 7.885, 9.93], [2.509, 8.99, 6.043], [8.552, 9.581, 12.824], [2.26, 10.498, 5.517], [3.293, 1.449, 10.566], [4.19, 7.248, 8.313], [8.236, 1.189, 9.22], [9.948, 6.637, 5.75], [6.011, 10.142, 7.684], [7.526, 5.428, 6.056], [4.002, 7.149, 9.879], [5.747, 3.474, 6.457], [3.719, 0.07, 15.734], [4.978, 2.168, 6.997], [0.356, 8.464, 13.124], [0.013, 3.915, 12.046], [4.911, 2.234, 8.64], [9.001, 5.64, 6.604], [7.065, 7.304, 12.536], [5.216, 6.1, 6.417], [1.629, 1.094, 7.941], [0.395, 2.361, 11.916], [0.963, 3.523, 8.104], [4.137, 9.641, 14.462], [9.404, 7.077, 9.393], [5.67, 0.794, 12.521], [3.191, 2.196, 12.027], [6.935, 6.934, 10.944], [3.829, 5.66, 10.424], [1.503, 6.114, 11.991], [1.749, 1.873, 12.684], [6.573, 4.87, 8.51], [2.074, 9.091, 7.595], [7.174, 1.304, 12.792], [5.649, 0.61, 10.896], [9.782, 1.46, 12.662], [4.7, 8.322, 15.271], [8.507, 0.568, 12.223], [6.244, 4.941, 6.903], [4.938, 7.596, 6.945], [1.471, 7.997, 8.591], [6.199, 8.6, 7.217], [1.042, 6.544, 6.066], [1.518, 5.007, 5.782], [0.704, 3.779, 6.502], [10.104, 5.443, 19.559], [2.077, 0.595, 17.915], [6.409, 5.96, 22.449], [9.909, 3.437, 22.259], [6.404, 0.447, 19.538], [8.159, 4.844, 22.741], [8.155, 8.723, 24.194], [3.623, 2.201, 19.232], [6.409, 3.435, 22.257], [9.712, 1.382, 18.506], [2.909, 5.959, 22.45], [6.631, 4.943, 18.367], [4.658, 4.845, 22.741], [1.157, -0.403, 22.726], [8.162, 6.284, 24.261], [1.099, 4.853, 20.671], [9.908, 0.716, 22.441], [2.713, 9.442, 13.699], [6.235, 2.323, 18.654], [0.66, 6.566, 18.182], [7.798, 9.695, 20.406], [4.656, 8.724, 24.198], [4.659, 6.284, 24.264], [1.265, 2.27, 19.938], [6.406, 8.688, 22.245], [4.657, 3.47, 24.21], [9.909, 5.962, 22.439], [4.657, 1.029, 24.255], [9.909, 8.69, 22.243], [6.41, 7.434, 23.831], [7.009, 3.629, 20.022], [4.723, -0.024, 20.639], [2.909, 8.685, 22.244], [6.221, 4.005, 16.506], [9.8, 1.895, 20.474], [9.092, 3.613, 19.648], [9.722, 7.482, 19.887], [1.158, 4.845, 22.74], [9.909, 7.432, 23.826], [1.159, 3.471, 24.212], [1.158, 1.028, 24.257], [2.783, 8.862, 19.122], [2.909, 7.434, 23.832], [2.908, 0.711, 22.439], [2.395, 2.751, 16.541], [3.737, 8.918, 17.298], [9.909, 2.178, 23.839], [6.408, 2.177, 23.837], [5.555, 2.276, 15.89], [0.714, 8.477, 18.745], [8.157, 3.47, 24.213], [4.748, 0.021, 18.135], [2.907, 3.435, 22.256], [5.655, 7.154, 19.956], [4.35, 6.992, 17.477], [4.657, -0.405, 22.725], [1.154, 6.283, 24.261], [6.408, 0.712, 22.443], [8.174, 8.812, 16.659], [4.156, 1.834, 17.198], [8.158, 1.028, 24.259], [2.834, 0.279, 19.863], [9.93, 9.321, 17.513], [1.846, 6.659, 14.662], [0.969, -0.314, 20.509], [1.157, 8.723, 24.197], [2.85, 3.776, 20.173], [8.158, -0.402, 22.726], [10.439, 1.734, 16.2], [9.632, 8.036, 15.306], [7.682, 7.696, 20.152], [2.908, 2.177, 23.835], [1.898, 8.493, 16.779], [0.647, 4.048, 18.083], [4.902, 4.458, 20.496], [7.418, 0.022, 17.719], [0.994, 2.226, 17.742], [3.065, 5.453, 19.127], [8.581, 0.118, 15.49], [7.758, 1.761, 20.58], [4.957, 5.863, 18.9], [4.001, 7.366, 13.035], [9.487, 6.172, 12.888], [0.774, 10.038, 15.267], [4.449, 1.768, 12.94], [5.661, 6.892, 13.986], [8.061, 5.549, 20.595], [8.077, 3.119, 16.483], [2.092, 7.51, 13.146], [5.342, 5.354, 12.71], [4.439, 4.123, 17.369], [2.276, 5.438, 16.749], [7.558, 7.755, 18.179], [5.348, 9.98, 13.414], [8.568, 1.388, 16.862], [5.817, 5.54, 15.227], [7.287, 7.82, 14.862], [8.947, 7.88, 13.578]]}, "run_times": ["melt and quench of 2 cells with the learned potential PET-MAD, 64 runs (170 atoms): 3,037 to 6,193 s each on 4 vCPUs (AMD EPYC, Intel Xeon).", "r²SCAN relaxation, 128 runs (170 atoms): 350 to 2,711 s each on 16 vCPUs (AMD EPYC, Intel Xeon).", "HSE06 single point, 4 runs (170 atoms): 1,071 to 3,193 s each on 16 vCPUs (AMD EPYC, Intel Xeon)."]}